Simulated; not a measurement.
{"film": "CuAl2", "face": "θ-CuAl₂(101)", "precursor": "[CuCl]3", "co_reactants": ["AlH3(N(CH3)3)"], "about": "A calculated cycle of thermal atomic layer deposition (ALD), in growth on one face of the film itself, so it says nothing of nucleation on another material. Its values are calculated, and use a measurement only where they say so. The precursor and the process may never have been tried, and volatility wasn't calculated. * marks an adsorbed species, (g) a gas and (s) a solid. Formulas show which atoms are joined, and no multiple bonds.", "caveat": "In rev-vdW-DF2's tests of this slab with Cl, CO and an adatom, a finer k-mesh than the energies' moved an energy of adsorption by up to 0.03 eV (2.5%), a wider cell (where the site was the same) by 0.01 eV (1.1%), and more held layers by 0.11 eV (10.4%), where the percentages are of those energies' mean size. By rev-vdW-DF2's static energies this ending would take up more Al even at the film's Al-poor limit, so a lone fragment here binds to a face that would probably be partly covered. The film is taken to be this form of the crystal, though it may grow in another, or be amorphous.", "series": ["Thermal ALD on θ-CuAl₂(101) with AlH3(N(CH3)3), in which the metal's precursor changes", "Thermal ALD on θ-CuAl₂(101) from [CuCl]3, in which the co-reactant changes", "Thermal ALD from [CuCl]3 and AlH3(N(CH3)3), in which the film or its face changes"], "conditions": "[CuCl]3 at 10 Pa for 2 s, then AlH3(N(CH3)3) at 100 Pa for 10 s, each followed by 5 s in vacuum. Single CuCl units are in equilibrium with larger molecules, which are taken to land as such units with no barrier.", "method": {"slab": "The slab was cut from the crystal at rev-vdW-DF2's lattice (a = 6.044, c = 4.870 Å), and is 6.3 Å thick, with its lowest 42% of atoms held and Al and Cu outermost. In rev-vdW-DF2 its surface energy is 20% above that of the lowest face that was tried, (001), at chemical potentials midway between those of the film's equilibria with its two neighbouring solids.", "dft": "Plane-wave PAW DFT in our DFT code. Each adsorbed fragment and each step was calculated alone on a slab about 11 to 14 Å wide. Learned potentials proposed poses and paths, and rev-vdW-DF2 gave the structures and the adsorbates' harmonic vibrations. r²SCAN+rVV10, optB88-vdW and RPBE are single points on those. optB88-vdW is close kin to rev-vdW-DF2, so their agreement shows little. RPBE has no dispersion, and can leave a molecule unbound on those structures, which acts as a false barrier to its landing, so its kinetics means little for bulky precursors.", "network": "The steps were listed by rule: the loss of each ligand, the scissions of small fragments, chosen transfers of H and of ligands, and the ways to volatile products. A step outside that list may be faster. A metal complex or silane that any of our cycles doses is taken only in the pose in which it lands, even where a step makes it on the face. Some have a form that is lower by 0.2 to about 2 eV, so such a step can be far too slow. A larger ligand breaks down only by the one or two routes that a rough search with the learned potential PET-MAD found easiest, and takes H in one order. That choice matters: for one Ru precursor, adding other cycles' carbon fragments cut the growth 7 to 600 times, and the precursor's own deposition thousands of times. The co-reactant by itself runs on all this cycle's steps, which depend on the precursor's ligands, so its own deposit, and whether growth counts as self-limited, can differ greatly between cycles on one face.", "rates": "Harmonic transition-state theory, on the adsorbates' own modes less a saddle's lowest, with those under 50 cm⁻¹ raised to that, and ideal gases with their full entropy. There's no tunnelling, and equivalent paths count once. Diffusion and a molecule's landing in its adsorbed state are assumed to have no barrier. An atom joins or leaves a solid, with no barrier, as a bare adatom. On a flat face a lone one usually lies well above the solid, so the last ligand may leave more easily at a real step or island. A metal atom can also do so with one of the face's O, as at a kink, and in a further run with one halogen. Either can give etching, which may or may not be real. Where DFT's layers of a compound film's own elements, or of Al or Zn, gather into islands, atoms also pass straight between those and the solids, which can speed etching as well as growth, though a step's values are a lone adatom's. Other atoms first have to leave theirs.", "simulation": "Our own mean-field rate equations, with 15 sites a nm² and nothing fitted to measurements, ran from the clean face for up to 100 cycles. Residues can go on building up for thousands, so even a growth that isn't marked as still changing may later fall, or stop. By-products never return, one with a metal, Si or B but no C or H leaves no faster than its vapour pressure in that functional allows (where it isn't also a reactant, and the calculated solids and 100 Pa of O2 can make it up; RPBE's is often many powers of ten above the others', and can give false etching), and the face keeps its structure. In a cycle, residues stay on top and block the face, and a solid that their chemical potentials favour is only noted. The precursor was also run by itself, on the steps that all its cycles on this face share, and once more with its metal's carbides, nitrides, oxides and phosphides free to grow and one atomic layer of the film within reach. Any carbon of its own can also become graphite, with no barrier, in a third such run, and in no other. In those three its own O, and its N except on a nitride, are crowded as its other fragments are. No other solid has a surface of its own, so the model can miss the growth of an oxide that ends a real window. The cycles ended sooner only where they repeated exactly, or were very slow to integrate. Any others are marked as still changing if their deposit varied by over 5% plus 0.005 atoms a nm² in the last 30, unless they swing. A swing's mean can depend on the time steps. The metal and each calculated compound of the film's two elements can grow, with no barrier to nucleation or to mixing, though a bare metal atom reaches a compound only through its pure solid, and one atomic layer of the earlier film can react in each cycle, or in the whole of a reactant's run by itself. Many windows rest on that depth. Bare foreign adatoms that are under 1e-20 a site name no solid, unless the face also holds islands of them, or bare carbon chains.", "crowding": "A fragment's binding weakens as in DFT's layers of it, or of one with the same two or more atoms other than H, and steeply beyond the densest, which a small cell can make too sharp for a large ligand. Any other, and NH3, is raised by the layer's spreading pressure times its van der Waals footprint, and if it's volatile by at most its binding. Any attraction in DFT's layers is left out, unless single atoms gather into islands. A gas with a calculated vapour pressure counts as volatile above 1e-4 Pa, a sharp switch that can itself start or stop the growth. Only this cycle's own layers lend their curves, so another cycle on this face may crowd the same fragment differently. A molecule that may lie on top of the layer takes almost no room, so one that evaporates slowly can pile up past a layer. A metal complex's saddle is raised as its reactants are, and any other by the mean of its two sides. There are no hydrogen bonds between unlike species, so NH3 and H2O are hindered too much. In 5678 of our rev-vdW-DF2 calculations of a fragment or a saddle in a layer of another, made after this rule was chosen, the mean rise was 0.52 eV, and 0.80 eV by this rule, whose mean error was 0.50 eV (77% of the rises' mean size). 40% of those layers were of O, CO, Cl or F, and 75% on pure metals. A full layer can jam, since a step's products need their whole size in it, which can give a false lack of growth. Growth can be very sensitive to those sizes: making one residue 7% smaller cut one cycle's a hundredfold, and giving fragments that differ only in H their own sizes, in place of one, moved some onsets by over 200 K, in several functionals alike. The model also assumes that H crowds only H, that bare metal atoms crowd only each other, that a co-reactant's own O, N, halogen, Si, B, Al or Zn species crowd only each other (but for O beside a halide or oxide precursor), and that all the rest crowd each other. In DFT's layers those groups do crowd each other. The assumption stands in for a real layer's defects and for reactions on top of it, so the groups' amounts can add up to more than a real face holds. One further run has a single group. Where a layer was calculated in two cells, and its lone fragment binds more strongly in the wider one than in the narrower, that gain is left out, as is any smaller repulsion. Once off its Al, the alane's amine is crowded with the precursor's residues, on its own layer's curve, but is raised by at most its binding."}, "checks_against_measurements": ["This model missed our pass mark against published processes (70% of each outcome right, and temperatures within 50 K, better than guessing their median and 75% in order). So did an earlier version, whose cases guided its changes. It ran at its own doses, on flat faces, and is fitted to no case, but wasn't built blind to any. Growth counted, self-limited or not, at any temperature that the paper tried, unless one foreign solid stayed favoured. The figures are rev-vdW-DF2's. Its new cases are too few for a pass. Of 6 processes that grew the metal, it grew it in 3, but all of those are just old cases with one more dose. In 6 that grew an oxide or a nitride, it grew no metal, but nothing else either. For 7 precursors, its temperatures of decomposition were a mean 219 K from the published ones (42% of the absolute temperature; +162 K with its sign), or 120 K (23%; +40 K) if their carbon can become graphite, against 85 K for guessing their median. Many of the published ones are only upper bounds, and one is disputed. On the old cases, which are no test of the changes, it grew the metal in 19 of the 24 that did (RPBE in 4, and rev-vdW-DF2 in 2 if every adsorbate crowds every other), and wrongly in 3 of the 11 that didn't. It was off by 78 K (16%; +58 K) in 18 lowest reported temperatures of growth, against 47 K for guessing, and by 267 K (50%; +255 K) in 8 of decomposition, or 126 K (24%; +37 K) with graphite, against 86 K. Temperatures outside 50 to 650 °C count as those ends, and without graphite 9 of the 15 precursors didn't decompose below 650 °C. Most of the processes that grew the metal burn the ligands of Ru, Rh or Ir, and none confirms the model's growth from a chloride, or of a silicide or an aluminide.", "The model also missed our pass mark on published processes for Co, Cu, Ni, Pt, W and four nitrides, with no silicide or aluminide among them. They were listed beforehand, but the model was then changed after runs on closely related cycles, and a few weren't calculated. In rev-vdW-DF2 it grew the metal in 13 of 15 that did (7 if every adsorbate crowds every other, and 4 in RPBE), though two of those were only a Cu precursor's own decomposition. The count stayed at 13 until more of nitrogen's steps were added, which made it 14, but that came after these results had been seen, so the gain is no test. It grew the metal in just 2 of 12 more that had been set aside as poorer tests. It grew a conducting nitride in 2 of 10 that did, and only from 450 °C. Of 28 that gave an oxide, another nitride or nothing, it wrongly grew the conductor in 11 (4 with that crowding), and nothing in 14. With O₂ or O₃ as the only co-reactant, all 12 processes of Co, Cu, Ni and W really gave oxides, but it gave the metal in 7. It was off by a mean 122 K (23% of the absolute temperature; +89 K with its sign) in 11 lowest reported temperatures of growth, most of all on the nitrides, against 79 K for guessing their median. In 11 temperatures of decomposition, many only bounds and none on Cu or Ni, it was off by 264 K (51%; +264 K), or 135 K (26%; +84 K) with graphite, against 66 K. Those figures count as 650 °C the 2 that didn't grow below that, and the 7 that didn't decompose (1 with graphite).", "Against the tabulated enthalpies of 26 whole reactions of 12 precursors (halides, carbonyls and RuO₄), for each molecule of precursor, the mean absolute error was 1.57 eV (47% of the mean size) in rev-vdW-DF2, 1.59 (47%) in r²SCAN+rVV10, 1.94 (57%) in optB88-vdW and 1.76 (52%) in RPBE. Every one was too far uphill in every method, so the methods' spread doesn't show this error. VASP repeated three of them in all but RPBE, and was a further 0.05 to 0.36 eV uphill (2% to 13% of the error). In rev-vdW-DF2, 93 differences between them of over 0.3 eV (5.1 on average) were 15% off, and 95% had the right sign. So rev-vdW-DF2 missed our pass mark (0.5 eV and 15%). For 3 that burn two precursors' ligands, the mean absolute error was 5.53 eV (8.9% of the mean size) in rev-vdW-DF2, 4.46 (7.1%) in r²SCAN+rVV10, 5.67 (9.1%) in optB88-vdW and 4.88 (7.8%) in RPBE. So rev-vdW-DF2 missed our pass mark (the same).", "Against 15 barriers of small molecules on Ru, Rh, Ir and NiAl, derived from measurements (three are those of functionals that match molecular beams, one of them RPBE), the mean absolute error was 0.41 eV (46% of the mean size) in rev-vdW-DF2, 0.50 (55%) in r²SCAN+rVV10, 0.35 (39%) in optB88-vdW and 0.16 (18%) in RPBE. On average rev-vdW-DF2 put the 7 from the gas 0.56 eV (77%) too low, the 5 splittings on the surface 0.29 eV (31%) too low and the 3 recombinations 0.28 eV (22%) too high. In rev-vdW-DF2, 29 differences between them of over 0.2 eV (0.87 on average) were 58% off, and 86% had the right sign. So rev-vdW-DF2 missed our pass mark (0.2 eV and 25%, with differences under 50% off and 85% right in sign). RPBE met it. Trends between faces are barely tested. No measured case had a halogen, a precursor or a large ligand, or was on Mo or a silicide.", "Against 9 binding energies of H, O and small molecules on Ru, Rh and Ir, derived from measurements, the mean absolute error was 0.33 eV (29% of the mean size) in rev-vdW-DF2, 0.49 (43%) in r²SCAN+rVV10, 0.33 (29%) in optB88-vdW and 0.29 (25%) in RPBE. In rev-vdW-DF2, all of them were too strong. RPBE's error is mostly that of NH₃ and two alkanes, which it binds too weakly or not at all. In rev-vdW-DF2, 7 differences between them of over 0.2 eV (0.61 on average) were 25% off, and 100% had the right sign. So rev-vdW-DF2 missed our pass mark (0.2 eV and 25%, with differences under 50% off and 85% right in sign). Trends between faces are barely tested. No measured case had a halogen, a precursor or a large ligand, or was on Mo or a compound."], "this_network": {"fragments": 64, "steps": {"with a saddle": 102, "dropped, since a fragment of theirs falls apart by itself": 1}, "layers": 16}, "how_steps_are_given": "Each functional's list is the reaction energy and the barrier (electronic, in eV), and log10 of the rate constant per second at 200, 300 and 400 °C. All are for the bare face, and count from reactants that lie apart, so crowding changes them. A rate is the constant times each reactant's coverage, and a landing's is for one site at its dose's pressure. The bonds and the prefactor are rev-vdW-DF2's, and the prefactor goes with the electronic barrier at 300 °C. The lists of fastest steps rank only scissions, chosen transfers and desorption, and not additions or most other reverse steps, which may be faster.", "cycle": {"simulation": "rev-vdW-DF2's at 50 °C", "outcome": "unlimited growth, off the film's composition, with solid AlCl3 favoured; a dose converts or removes nearly all of the main solid within reach, so the amounts may depend on that assumed depth; the co-reactant by itself, from the clean face, goes on depositing its own metal", "its last cycle's balance for each Cu atom, to two figures, without traces but with side reactions, which an endless supply of gas can make huge": "3.9 AlH3(N(CH3)3)(g) + 0.047 [CuCl]3(g) + 0.21 [CuCl]4(g) → CuAl2(s) + 1.4 Al(s) + 0.16 AlCl3(g) + 0.26 AlHCl2(g) + 3.9 N(CH3)3(g) + 5.7 H2(g)", "route": "One closed route along that cycle's net flows, for one unit of CuAl2. Others run beside it, so its net reaction needn't be the balance.", "net": {"reaction": "5/2 AlH3(N(CH3)3)(g) + 1/4 [CuCl]4(g) → CuAl2(s) + 1/2 AlHCl2(g) + 5/2 N(CH3)3(g) + 7/2 H2(g)", "electronic energy, and free energy at 200, 300 and 400 °C with each gas at 1 bar, in eV": {"rev-vdW-DF2": [-1.42, -3.69, -4.13, -4.58], "r²SCAN+rVV10": [-1.46, -3.74, -4.17, -4.62], "optB88-vdW": [-0.96, -3.24, -3.68, -4.12], "RPBE": [-1.72, -4.0, -4.44, -4.88]}, "agreement": "The functionals agree on the sign at 300 °C, where they differ by up to 0.76 eV, or 19% of its mean size.", "by_other_methods": {"about": "Enthalpy at 298 K, partly from measurement. The gases and the solid's free atoms are in each method, in Gaussians, with rev-vdW-DF2's vibrations. The atoms condense by their elements' measured enthalpies of sublimation (CRC Handbook, 2000), and a compound forms from its elements in rev-vdW-DF2. It has no spin–orbit coupling, whose lowering of a heavy atom would put deposition further downhill. No rate or simulation uses it. Against the tabulated enthalpies of 12 reductions of gaseous halides and oxides by H₂, the mean absolute error was 0.46 eV (20% of the mean size) in ωB97M-V, 0.55 (23%) in ωB97M(2) and 0.35 (15%) in CCSD(T). So ωB97M-V missed our pass mark (0.5 eV and 15%). On the 26 reactions by which the slabs' methods were checked, the mean absolute error was 0.72 eV (21% of the mean size) in ωB97M-V, 0.85 (25%) in ωB97M(2) and 0.32 (9.4%) in CCSD(T). On the 3 that burn ligands, the mean absolute error was 1.68 eV (2.7% of the mean size) in ωB97M-V, 1.68 (2.7%) in ωB97M(2) and 0.32 (2.1%) in CCSD(T) (on the 1 that gave a value). No scored case had Rh or Ir.", "enthalpy_at_25_°C_eV": {"CCSD(T)": -0.87, "ωB97M-V": -0.93, "ωB97M(2)": -0.73}}}, "doses": [{"dose": "[CuCl]3", "sum": "1/4 [CuCl]4(g) + 1/2 AlHCl* → Cu(s) + 1/2 AlHCl2(g) + 1/2 Cl*", "steps": [{"step": "[CuCl]4(g) → 4 CuCl*", "times": "1/4", "rev-vdW-DF2": [-6.09, 0.0, 3.5, 3.3, 3.1], "r²SCAN+rVV10": [-7.09, 0.0, 3.6, 3.4, 3.2], "optB88-vdW": [-5.96, 0.0, 3.5, 3.4, 3.1], "RPBE": [-4.37, 0.0, 3.3, 2.9, 2.6]}, {"step": "CuCl* → Cu* + Cl*, with no saddle by assumption", "note": "Many starts of CuCl* fell apart as they relaxed on the learned potential PET-MAD, so the simulation lets it split and rejoin with no saddle, beside any path that has one. DFT didn't test that.", "reaction_energy_eV": {"rev-vdW-DF2": -0.16, "r²SCAN+rVV10": -0.19, "optB88-vdW": -0.17, "RPBE": -0.19}}, {"step": "AlHCl* + Cl* → AlHCl2*", "times": "1/2", "rev-vdW-DF2": [0.04, 0.18, 10.9, 11.2, 11.5], "r²SCAN+rVV10": [0.16, 0.21, 10.5, 10.9, 11.2], "optB88-vdW": [0.01, 0.11, 11.6, 11.9, 12.0], "RPBE": [0.1, 0.26, 10.0, 10.5, 10.9], "bonds_at_the_saddle": "Al–Cl 3.15 Å", "log10_prefactor": 12.8}, {"step": "AlHCl2* → AlHCl2(g)", "times": "1/2", "rev-vdW-DF2": [1.43, 1.43, 2.4, 4.8, 6.5], "r²SCAN+rVV10": [1.6, 1.6, 0.5, 3.3, 5.3], "optB88-vdW": [1.43, 1.43, 2.3, 4.8, 6.5], "RPBE": [0.77, 0.77, 9.5, 10.7, 11.5], "log10_prefactor": 17.4}, {"step": "Cu* → Cu(s)", "reaction_energy_eV": {"rev-vdW-DF2": 0.0, "r²SCAN+rVV10": 0.02, "optB88-vdW": -0.02, "RPBE": 0.13}}]}, {"dose": "AlH3(N(CH3)3)", "sum": "Cu(s) + 5/2 AlH3(N(CH3)3)(g) + 1/2 Cl* → CuAl2(s) + 1/2 AlHCl* + 5/2 N(CH3)3(g) + 7/2 H2(g)", "steps": [{"step": "AlH3(N(CH3)3)(g) → AlH3(N(CH3)3)*", "times": "5/2", "rev-vdW-DF2": [-1.18, 0.0, 4.9, 4.9, 4.9], "r²SCAN+rVV10": [-1.4, 0.0, 4.9, 4.9, 4.9], "optB88-vdW": [-1.16, 0.0, 4.9, 4.9, 4.9], "RPBE": [-0.29, 0.0, 3.1, 2.7, 2.5]}, {"step": "AlH3(N(CH3)3)* → AlH3* + N(CH3)3*", "times": "5/2", "rev-vdW-DF2": [-0.05, 0.65, 7.0, 8.2, 9.0], "r²SCAN+rVV10": [-0.08, 0.8, 5.4, 6.9, 7.9], "optB88-vdW": [-0.05, 0.62, 7.3, 8.4, 9.2], "RPBE": [-0.02, 0.51, 8.5, 9.4, 10.0], "bonds_at_the_saddle": "Al–N 3.19 Å", "log10_prefactor": 13.9}, {"step": "N(CH3)3* → N(CH3)3(g)", "times": "5/2", "rev-vdW-DF2": [1.04, 1.04, 6.4, 8.1, 9.3], "r²SCAN+rVV10": [1.25, 1.25, 4.3, 6.3, 7.8], "optB88-vdW": [1.1, 1.1, 5.8, 7.6, 8.9], "RPBE": [0.23, 0.23, 13.0, 13.1, 13.1], "log10_prefactor": 17.3}, {"step": "AlH3* → AlH2* + H*", "times": "5/2", "rev-vdW-DF2": [-0.09, 0.2, 11.0, 11.4, 11.6], "r²SCAN+rVV10": [-0.24, 0.14, 11.8, 12.0, 12.1], "optB88-vdW": [-0.04, 0.25, 10.6, 11.0, 11.3], "RPBE": [-0.12, 0.23, 10.8, 11.2, 11.4], "bonds_at_the_saddle": "Al–H 2.49 Å", "log10_prefactor": 13.2}, {"step": "AlH2* + Cl* → AlH2Cl*", "times": "1/2", "rev-vdW-DF2": [-0.09, 0.13, 10.9, 11.2, 11.4], "r²SCAN+rVV10": [-0.01, 0.14, 10.9, 11.1, 11.3], "optB88-vdW": [-0.11, 0.09, 11.4, 11.6, 11.7], "RPBE": [-0.19, 0.14, 10.8, 11.1, 11.3], "bonds_at_the_saddle": "Al–Cl 3.17 Å", "log10_prefactor": 12.3}, {"step": "AlH2Cl* → AlHCl* + H*", "times": "1/2", "rev-vdW-DF2": [-0.15, 0.16, 11.5, 11.8, 12.0], "r²SCAN+rVV10": [-0.29, 0.1, 12.2, 12.3, 12.4], "optB88-vdW": [-0.1, 0.2, 11.1, 11.4, 11.7], "RPBE": [-0.19, 0.18, 11.3, 11.6, 11.8], "bonds_at_the_saddle": "Al–H 2.33 Å", "log10_prefactor": 13.2}, {"step": "AlH2* → AlH* + H*", "times": "2", "rev-vdW-DF2": [-0.13, 0.32, 10.1, 10.7, 11.1], "r²SCAN+rVV10": [-0.33, 0.19, 11.5, 11.8, 12.0], "optB88-vdW": [-0.04, 0.4, 9.3, 10.0, 10.4], "RPBE": [-0.23, 0.25, 10.9, 11.3, 11.6], "bonds_at_the_saddle": "Al–H 2.24 Å", "log10_prefactor": 13.5}, {"step": "AlH* → Al* + H*", "times": "2", "rev-vdW-DF2": [-0.29, 0.28, 10.0, 10.5, 10.8], "r²SCAN+rVV10": [-0.44, 0.32, 9.6, 10.1, 10.5], "optB88-vdW": [-0.25, 0.29, 9.9, 10.4, 10.7], "RPBE": [-0.23, 0.38, 8.9, 9.6, 10.0], "bonds_at_the_saddle": "Al–H 2.01 Å", "log10_prefactor": 12.9}, {"step": "1/2 Cu(s) + Al* → 1/2 CuAl2(s)", "times": "2", "reaction_energy_eV": {"rev-vdW-DF2": -0.27, "r²SCAN+rVV10": -0.19, "optB88-vdW": -0.28, "RPBE": -0.27}}, {"step": "2 H* → H2*", "times": "7/2", "rev-vdW-DF2": [0.45, 1.13, 1.8, 3.9, 5.4], "r²SCAN+rVV10": [0.78, 1.2, 1.1, 3.3, 4.8], "optB88-vdW": [0.41, 1.2, 1.1, 3.3, 4.9], "RPBE": [0.34, 1.17, 1.5, 3.6, 5.1], "bonds_at_the_saddle": "H–H 1.23 Å", "log10_prefactor": 13.9}, {"step": "H2* → H2(g)", "times": "7/2", "rev-vdW-DF2": [0.04, 0.04, 11.5, 11.4, 11.4], "r²SCAN+rVV10": [0.04, 0.04, 11.6, 11.5, 11.4], "optB88-vdW": [0.06, 0.06, 11.4, 11.3, 11.3], "RPBE": [-0.01, 0.0, 12.1, 11.9, 11.7], "log10_prefactor": 11.8}]}]}, "competing_reactions": {"fastest_steps_of_each_reactant_and_ligand": {"CuCl*": [{"step": "CuCl* → Cu* + Cl*", "rev-vdW-DF2": [-0.16, 0.07, 11.7, 11.8, 11.9], "r²SCAN+rVV10": [-0.19, 0.06, 11.8, 11.9, 12.0], "optB88-vdW": [-0.17, 0.05, 11.8, 11.9, 12.0], "RPBE": [-0.19, 0.07, 11.7, 11.8, 11.9], "bonds_at_the_saddle": "Cu–Cl 2.84 Å", "log10_prefactor": 12.4}, {"step": "AlH2* + CuCl* → AlH2Cl* + Cu*", "rev-vdW-DF2": [-0.25, 0.23, 9.9, 10.4, 10.6], "r²SCAN+rVV10": [-0.21, 0.22, 10.1, 10.5, 10.8], "optB88-vdW": [-0.28, 0.21, 10.2, 10.6, 10.8], "RPBE": [-0.38, 0.3, 9.2, 9.8, 10.2], "bonds_at_the_saddle": "Cu–Cl 2.52 Å, Al–Cl 2.94 Å", "log10_prefactor": 12.4}, {"step": "AlH3* + CuCl* → AlH3Cl* + Cu*", "rev-vdW-DF2": [0.03, 0.26, 9.6, 10.1, 10.5], "r²SCAN+rVV10": [0.02, 0.27, 9.5, 10.0, 10.4], "optB88-vdW": [0.02, 0.21, 10.2, 10.6, 10.8], "RPBE": [0.01, 0.26, 9.6, 10.1, 10.5], "bonds_at_the_saddle": "Cu–Cl 3.15 Å, Al–Cl 2.58 Å", "log10_prefactor": 12.4}, {"step": "CuCl* → CuCl(g)", "rev-vdW-DF2": [3.48, 3.48, -20.5, -14.2, -9.8], "r²SCAN+rVV10": [4.01, 4.01, -26.1, -18.8, -13.7], "optB88-vdW": [3.44, 3.44, -20.1, -13.8, -9.5], "RPBE": [2.79, 2.79, -13.2, -8.1, -4.6], "log10_prefactor": 16.4}], "AlH3(N(CH3)3)*": [{"step": "AlH3(N(CH3)3)* → AlH2(N(CH3)3)* + H*", "rev-vdW-DF2": [-0.29, 0.22, 11.0, 11.4, 11.6], "r²SCAN+rVV10": [-0.42, 0.15, 11.8, 12.0, 12.1], "optB88-vdW": [-0.21, 0.27, 10.5, 10.9, 11.2], "RPBE": [-0.44, 0.21, 11.1, 11.4, 11.7], "bonds_at_the_saddle": "Al–H 2.06 Å", "log10_prefactor": 13.3}, {"step": "AlH3(N(CH3)3)* → AlH3* + N(CH3)3*", "values": "as above"}, {"step": "AlH3(N(CH3)3)* → AlH3(N(CH3)3)(g)", "rev-vdW-DF2": [1.18, 1.18, 5.3, 7.4, 8.8], "r²SCAN+rVV10": [1.4, 1.4, 3.0, 5.5, 7.2], "optB88-vdW": [1.16, 1.16, 5.6, 7.6, 9.0], "RPBE": [0.29, 0.29, 13.0, 13.1, 13.1], "log10_prefactor": 17.8}], "N(CH3)3*": [{"step": "N(CH3)3* → N(CH3)3(g)", "values": "as above"}, {"step": "N(CH3)3* → CH3N(CH2)CH3* + H*", "rev-vdW-DF2": [0.36, 1.56, -2.4, 0.2, 2.1], "r²SCAN+rVV10": [0.23, 1.48, -1.5, 0.9, 2.7], "optB88-vdW": [0.37, 1.65, -3.4, -0.6, 1.4], "RPBE": [0.53, 1.73, -4.2, -1.2, 0.8], "bonds_at_the_saddle": "C–H 1.67 Å", "log10_prefactor": 13.9}]}, "the_precursor_alone": {"about": "One dose and purge of the precursor on the clean face at 400 °C, in rev-vdW-DF2's simulation.", "gases_given_off_less_taken_up_per_nm2": {"AlCl3(g)": 10, "[CuCl]3(g)": -8.3, "[CuCl]4(g)": -3.7, "CuCl(g)": -0.014, "Cl2(g)": 0.0088}, "left_on_each_nm2": {"Cl*": 9.9, "Cu*": 6.5}, "one_of_its_routes": "[CuCl]3(g) → 3 Cu(s) + 3 Cl*", "steps": [{"step": "[CuCl]3(g) → 3 CuCl*", "rev-vdW-DF2": [-4.88, 0.0, 2.9, 3.3, 3.4], "r²SCAN+rVV10": [-5.66, 0.0, 2.6, 3.0, 3.3], "optB88-vdW": [-4.79, 0.0, 2.8, 3.2, 3.4], "RPBE": [-3.52, 0.0, 3.4, 3.5, 3.5]}, {"step": "CuCl* → Cu* + Cl*, with no saddle by assumption", "times": "3", "values": "as above"}, {"step": "Cu* → Cu(s)", "times": "3", "values": "as above"}]}, "by_thermodynamics": {"about": "Each reactant's most favourable overall reaction by itself or with the film, whatever its rate, among the calculated solids and this network's gases, by rev-vdW-DF2's free energy at 300 °C.", "[CuCl]3": {"reaction": "16/3 CuAl2(s) + [CuCl]4(g) → 4/3 AlCl3(s) + 28/3 CuAl(s)", "electronic energy, and free energy at 200, 300 and 400 °C with each gas at 1 bar, in eV": {"rev-vdW-DF2": [-7.7, -6.22, -5.92, -5.62], "r²SCAN+rVV10": [-8.86, -7.38, -7.09, -6.79], "optB88-vdW": [-8.05, -6.57, -6.28, -5.98], "RPBE": [-5.15, -3.67, -3.38, -3.08]}, "agreement": "The functionals agree on the sign at 300 °C, where they differ by up to 3.71 eV, or 65% of its mean size."}, "AlH3(N(CH3)3)": {"reaction": "4 CuAl2(s) + AlH3(N(CH3)3)(g) → Al4C3(s) + 4 CuAl(s) + AlN(s) + 6 H2(g)", "electronic energy, and free energy at 200, 300 and 400 °C with each gas at 1 bar, in eV": {"rev-vdW-DF2": [-2.93, -6.32, -6.81, -7.31], "r²SCAN+rVV10": [-3.4, -6.79, -7.28, -7.78], "optB88-vdW": [-3.58, -6.97, -7.46, -7.96], "RPBE": [-1.53, -4.92, -5.4, -5.91]}, "agreement": "The functionals agree on the sign at 300 °C, where they differ by up to 2.06 eV, or 31% of its mean size."}}, "decomposition_in_the_gas": {"method": "Single points in Gaussian bases in our DFT code, on PBE0-D3(BJ) structures, for the single steps that a search with the learned potential OrbMol-v2 found likeliest. Saddles have transition-state theory's rates, and bonds that break without one a ceiling, from rejoining at every collision. The rates are for 10 Pa of the vapour in 100 Pa of N2, and are forward ones alone, so less is lost where the products rejoin. Surfaces, chains and routes of several steps aren't counted, and can be far faster. Against 5 measured rates of silanes' and aluminium alkyls' eliminations at high pressure, the rates were off by a mean factor of 18.1 in ωB97M-V, 19.8 in PBE0-D3(BJ) and 86.0 in r²SCAN-D4. As free-energy barriers, in ωB97M-V, 8 differences between them of over 0.2 eV (0.68 on average) were 29% off, and 100% had the right sign. So ωB97M-V missed our pass mark (tenfold, with differences under 50% off and 85% right in sign). No transition metal's rate was checked, nor the slowing at low pressure. These rates aren't in the simulation.", "[CuCl]3": {"fastest_at_400_°C": "CuCl → Cu + Cl", "doubts": ["These are the rates of the route through single CuCl alone, and neither the vapour's rate nor a ceiling on it: at 300 °C it's mostly oligomers, which may decompose far faster by themselves."], "log10 of the calculated channels' forward rate per second at 200, 300 and 400 °C": {"ωB97M-V": [-45.8, -35.2, -27.9], "PBE0-D3(BJ)": [-34.2, -27.0], "r²SCAN-D4": [-48.6, -37.5, -29.8], "ωB97M(2)": [-47.5, -36.6, -29.0]}, "notes_on_the_results": {"doubts": ["The splitting of Cu2Cl2 or Cu3Cl3 or Cu4Cl4 isn't counted as decomposition. In ωB97M-V, under 0.1% of the formula units in 10 Pa are single CuCl at 100 °C, and under 0.1% at 400 °C. The total lacks their reactions with each other, and the oligomers' own channels."]}}, "AlH3(N(CH3)3)": {"fastest_at_400_°C": "AlH3(N(CH3)3) → AlH3 + N(CH3)3", "log10 of a ceiling on the calculated channels' forward rate per second at 200, 300 and 400 °C": {"ωB97M-V": [2.3, 4.2, 5.3], "PBE0-D3(BJ)": [2.3, 4.2, 5.3], "r²SCAN-D4": [2.0, 4.1, 5.2], "ωB97M(2)": [2.2, 4.2, 5.3], "CCSD(T)": [2.1, 4.1, 5.3]}}}}, "simulated_growth": {"about": "Simulated every 25 °C. Growth is the metal's atoms a nm² in the last cycle, and counts from 0.15. It's unlimited, as in chemical vapour deposition, if it's over 30 or if a dose of the precursor by itself still deposits over a quarter as much after 200 to 1,900 s of it, on the shared steps, which lack any traps or routes that this cycle's add. That deposit may then still be changing, by tenfold or more. What one reactant deposits otherwise is named at about that share, and etching is a net loss of the metal. Such rates assume an endless supply of gas. Self-limited growth needn't be saturated, since the cycle may clear the residues that stop a reactant by itself. A window is where growth is self-limited, the metal's share of the deposit is within 9 at.% of the film's, the precursor doesn't go on depositing with its residues, and no foreign solid is named. One is named only if it's favoured at the end of every dose (in unlimited growth, of the precursor's), among the elements and the incomplete set of compounds, nearly all binary, that were calculated. The face also has to hold over one atom a nm² of each of its foreign elements, even if only in whole ligands, so a solid may be favoured within a window too. Of several, the one that gains most for each of its atoms is named, though another may be more stable. Where the cycles swing, and no solid passes that test in all of them, one that passes it in over half of them is named. Wherever growth passed those tests as self-limited, up to five cycles were also run with the precursor's dose 100 times as long, and likewise with that of any co-reactant with Al or Zn. The precursor's part of a deposit is its metal, and that co-reactant's is all the rest. Unless that part was then under 4.5 atoms a nm², or under 7.5 times the usual growth, whole runs followed with the dose 10 and 100 times as long, and one that swings gives its mean. A rise from one length to the next is steep if each usual dose's length adds over 0.15 atoms a nm², and over a quarter of the usual growth. Growth doesn't count as self-limited where that part passes 45 atoms a nm² (80 for the precursor on a metal, with a co-reactant of Si or B, or with one of Al or Zn where the precursor alone deposits under 0.15) with or after a steep rise, even if it then levels off. Where the hundredfold dose gave under 45, but over 13.5 and over 22.5 times the usual growth, a dose 1,000 times as long was run too, which counts only if its own rise is steep. All those runs start from the clean face, which a longer dose can poison sooner, so a rise can be missed. The amounts are given up to 400 °C, and not for the further runs. All four functionals put every checked deposition from a halide, a carbonyl or RuO4 too far uphill, by about half of its enthalpy's mean size, so a lack of growth, or etching, may be false even where they agree.", "doubt": "For this halide the functionals may err downhill. rev-vdW-DF2's enthalpy of 1/4 [CuCl]4(g) → Cu(s) + 1/2 Cl2(g) at 25 °C is 0.72 eV, 28% under ωB97M-V's 1.00 (which uses the metal's measured sublimation), and optB88-vdW's is near it. So their growth, above all by the precursor alone, may be false or begin too cold. Any metal from the precursor by itself grows at this compound face's rates, though it would soon cover the face, so such growth may be false. No calculated solid limits how fast AlHCl2 can leave, so that volatility is assumed. AlCl3 leaves as fast as its vapour pressure in the model allows at 50 °C in rev-vdW-DF2; 50 to 100 °C in r²SCAN+rVV10; 50 to 100 °C in optB88-vdW. That rate is an upper bound, and the pressure can be several powers of ten off, so any etching, onset or end of growth there is unsure. In rev-vdW-DF2 CuCl's dose is over 10,000 times its vapour pressure at 50 °C, so it would probably just condense there. The model doesn't let it, so any growth there may be false. In rev-vdW-DF2 at 50 to 400 °C a dose converts or removes nearly all of the main solid in the one layer within reach, so with a deeper reach it might go on. Near or below the simulated amounts of Cu* and Cl*, DFT's layers rebuild the face or react, so their saturation is unsure, and a real face may go on reacting.", "rev-vdW-DF2": {"outcomes": {"50 °C": "unlimited growth, off the film's composition, with solid AlCl3 favoured; a dose converts or removes nearly all of the main solid within reach, so the amounts may depend on that assumed depth; the co-reactant by itself, from the clean face, goes on depositing its own metal", "75 to 650 °C": "unlimited growth, off the film's composition; a dose converts or removes nearly all of the main solid within reach, so the amounts may depend on that assumed depth; the co-reactant by itself, from the clean face, goes on depositing its own metal"}, "°C": [100, 150, 200, 250, 300, 350, 400], "Cu in a cycle": [90, 94, 93, 93, 93, 93, 93], "Al in a cycle": [9100, 130000, 910000, 3600000, 8500000, 11000000, 11000000], "Cu from the precursor alone": [0, 0, 0, 0, 0, 0, 0.018], "atoms from AlH3(N(CH3)3) alone, in one dose after a long exposure of the clean face": [9600, 130000, 910000, 3600000, 8500000, 11000000, 11000000]}, "r²SCAN+rVV10": {"outcomes": {"50 to 75 °C": "the cycles deposit an excess of the co-reactant's metal, off the film's composition; a dose converts or removes nearly all of the main solid within reach, so the amounts may depend on that assumed depth; the co-reactant by itself, from the clean face, goes on depositing its own metal", "100 to 650 °C": "unlimited growth, off the film's composition; a dose converts or removes nearly all of the main solid within reach, so the amounts may depend on that assumed depth; the co-reactant by itself, from the clean face, goes on depositing its own metal"}, "°C": [100, 150, 200, 250, 300, 350, 400], "Cu in a cycle": [92, 92, 93, 93, 93, 93, 93], "Al in a cycle": [5100, 110000, 1200000, 8000000, 12000000, 11000000, 11000000], "Cu from the precursor alone": [0, 0, 0, 0, 0, 0, 0], "atoms from AlH3(N(CH3)3) alone, in one dose after a long exposure of the clean face": [5300, 110000, 1200000, 8000000, 12000000, 11000000, 11000000]}, "optB88-vdW": {"outcomes": {"50 °C": "unlimited growth, off the film's composition, with solid AlCl3 favoured; a dose converts or removes nearly all of the main solid within reach, so the amounts may depend on that assumed depth", "75 °C": "unlimited growth; a dose converts or removes nearly all of the main solid within reach, so the amounts may depend on that assumed depth; the co-reactant by itself, from the clean face, goes on depositing its own metal", "100 to 650 °C": "unlimited growth, off the film's composition; a dose converts or removes nearly all of the main solid within reach, so the amounts may depend on that assumed depth; the co-reactant by itself, from the clean face, goes on depositing its own metal"}, "°C": [100, 150, 200, 250, 300, 350, 400], "Cu in a cycle": [86, 91, 94, 93, 93, 93, 93], "Al in a cycle": [400, 6600, 67000, 340000, 1200000, 2900000, 5800000], "Cu from the precursor alone": [0, 0, 0, 0, 0, 0, 0.0052], "atoms from AlH3(N(CH3)3) alone, in one dose after a long exposure of the clean face": [310, 6500, 67000, 340000, 1200000, 2900000, 5800000]}, "RPBE": {"outcomes": {"50 °C": "growth, off the film's composition; a dose converts or removes nearly all of the main solid within reach, so the amounts may depend on that assumed depth; the deposit rises steeply with a longer dose of AlH3(N(CH3)3), to several layers", "75 °C": "unlimited growth, off the film's composition; a dose converts or removes nearly all of the main solid within reach, so the amounts may depend on that assumed depth; the co-reactant by itself, from the clean face, goes on depositing its own metal", "100 °C": "unlimited growth; a dose converts or removes nearly all of the main solid within reach, so the amounts may depend on that assumed depth; the co-reactant by itself, from the clean face, goes on depositing its own metal", "125 to 650 °C": "unlimited growth, off the film's composition; a dose converts or removes nearly all of the main solid within reach, so the amounts may depend on that assumed depth; the co-reactant by itself, from the clean face, goes on depositing its own metal"}, "°C": [100, 150, 200, 250, 300, 350, 400], "Cu in a cycle": [63, 85, 87, 87, 86, 86, 85], "Al in a cycle": [120, 810, 2000, 2000, 1800, 1700, 1600], "Cu from the precursor alone": [0, 0, 0, 0, 0, 0, 0], "atoms from AlH3(N(CH3)3) alone, in one dose after a long exposure of the clean face": [75, 740, 2000, 2000, 1800, 1700, 1600], "atoms a nm² in a cycle with longer doses of AlH3(N(CH3)3)": {"50 °C": {"times as long": [1, 10, 100], "Cu": [11, 32, 47], "Al": [5.6, 40, 220]}}, "where_the_layer_swings_from_cycle_to_cycle_so_that_the_last_ones'_mean_is_given": "75 °C"}, "rev-vdW-DF2, if every adsorbate crowds every other": {"50 °C": "no growth of CuAl2, with solid AlCl3 favoured; the co-reactant by itself, from the clean face, goes on depositing its own metal", "75 to 100 °C": "no growth of CuAl2; the co-reactant by itself, from the clean face, goes on depositing its own metal", "125 to 225 °C": "unlimited growth, off the film's composition; a dose converts or removes nearly all of the main solid within reach, so the amounts may depend on that assumed depth; the co-reactant by itself, from the clean face, goes on depositing its own metal", "250 to 350 °C": "no growth of CuAl2; the co-reactant by itself, from the clean face, goes on depositing its own metal", "375 to 650 °C": "unlimited growth, off the film's composition; a dose converts or removes nearly all of the main solid within reach, so the amounts may depend on that assumed depth; the co-reactant by itself, from the clean face, goes on depositing its own metal"}, "rev-vdW-DF2, if a metal atom can join or leave the film with one halogen, as at a kink": {"50 °C": "unlimited growth, off the film's composition, with solid AlCl3 favoured; a dose converts or removes nearly all of the main solid within reach, so the amounts may depend on that assumed depth; the co-reactant by itself, from the clean face, goes on depositing its own metal", "75 to 650 °C": "unlimited growth, off the film's composition; a dose converts or removes nearly all of the main solid within reach, so the amounts may depend on that assumed depth; the co-reactant by itself, from the clean face, goes on depositing its own metal"}}, "one_simulated_cycle": {"about": "Cycle 100 of rev-vdW-DF2's simulation at 50 °C, on each nm². Only the largest amounts are given.", "doses": [{"dose": "[CuCl]3", "gases_given_off_less_taken_up": {"AlHCl2(g)": 12, "[CuCl]4(g)": -11, "AlCl3(g)": 7.5, "[CuCl]3(g)": -2.4, "H2(g)": 0.0086}, "left_after_its_purge": {"Cu*": 6.5, "Cl*": 5.7, "H*": 4.3, "AlCl3*": 3.1}, "change_in_solids": {"Cu(s)": 16, "Cu3Al(s)": 10, "Al(s)": -4.9, "CuAl2(s)": -3.4, "Cu9Al4(s)": 0.021}}, {"dose": "AlH3(N(CH3)3)", "gases_given_off_less_taken_up": {"H2(g)": 280, "AlH3(N(CH3)3)(g)": -200, "N(CH3)3(g)": 200, "AlHCl2(g)": 1.0, "AlH2Cl(g)": 0.69, "AlCl3(g)": 0.26, "AlH3(g)": 0.039}, "left_after_its_purge": {"Al*": 13, "H*": 5.3, "AlH2Cl*": 3.8, "Cl*": 3.2, "AlHCl*": 3.1, "AlCl*": 1.4}, "change_in_solids": {"Al(s)": 78, "CuAl2(s)": 54, "Cu(s)": -16, "Cu3Al(s)": -10, "Cu2Al3(s)": 0.024}}]}, "simulated_window_up_to_400_°C": {"rev-vdW-DF2": "none", "r²SCAN+rVV10": "none", "optB88-vdW": "none", "RPBE": "none", "agreement": "No functional has one.", "rev-vdW-DF2, if every adsorbate crowds every other": "none", "rev-vdW-DF2, if a metal atom can join or leave the film with one halogen, as at a kink": "none"}}